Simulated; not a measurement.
{"formula": "TaMnPt2", "space_group": "I4/mmm", "property": "relaxed structure and formation energy", "method": {"name": "r²SCAN", "program": "dft", "known_error": "On magnetic metals in our tests, it missed measured formation enthalpies by 0.08 eV per atom and volumes by 2% on average. Its competing phases and elements may have used any of our builds. Put on one zero, their energies agreed within 0.13 meV per atom in nine of ten, but about one magnetic run in fifty ended in another state."}, "notes": ["A learned potential took the relaxation's first steps, and DFT finished it. No distortion of lower symmetry was looked for, except any that an order of spins or orbitals brings, so the crystal may be unstable against one.", "The values with spin–orbit coupling rest on a further run, with no atom moved and the spins started along c. All the others leave it out.", "The hull is built from a list of measured and predicted phases of these elements, in the same method. Most of those were relaxed by a learned potential and then loosely by DFT, which in a few left the potential's cell as it was.", "In our tests the cohesive energies of 22 transition metals missed by 0.4 eV per atom on average, and a compound carries its elements' errors in proportion.", "The states at the Fermi level are averaged over about 0.1 eV.", "The formation energy is relative to bcc Ta, antiferromagnetic δ-Mn (lower in r²SCAN than its usual form) and fcc Pt.", "Our list of phases has no other structure of this formula, so none was compared.", "r²SCAN can give a metal moments that are too large, or that the real one lacks, and can choose the wrong order."], "structure": {"cell": {"a": 3.935, "c": 7.873}, "sites": [["Ta", "2a", 0, 0, 0], ["Mn", "2b", 0, 0, 0.5], ["Pt", "4d", 0, 0.5, 0.25]], "relaxed_in": "r²SCAN", "before_relaxation": {"source": "a calculated one from the Alexandria database", "space_group": "I4/mmm", "cell": {"a": 3.925, "c": 7.954}, "sites": [["Ta", "2a", 0, 0, 0], ["Mn", "2b", 0, 0, 0.5], ["Pt", "4d", 0, 0.5, 0.25]]}}, "values": {"formation_energy_eV_per_atom": -0.688, "energy_above_hull_meV_per_atom": 37, "cohesive_energy_eV_per_atom": 6.32, "band_gap_eV": 0.0, "states_at_fermi_level_per_eV_per_atom": 0.31, "unenhanced_sommerfeld_coefficient_mJ_per_K2_per_mol_of_atoms": 0.72, "density_g_per_cm3": 17.05, "volume_Å3_per_atom": 15.24, "magnetic_order": "antiferromagnetic", "kind_of_order_is_decided_in_this_method": true, "net_moment_μB_per_formula_unit": 0.0, "formation_energy_with_spin_orbit_eV_per_atom": -0.68, "band_gap_with_spin_orbit_eV": 0.0, "states_at_fermi_level_with_spin_orbit_per_eV_per_atom": 0.33, "dimensions_of_bonding": 3, "is_polar": false, "nearest_neighbours_Å": {"Pt–Pt": 2.78, "Ta–Mn": 2.78}, "neighbours": {"Ta": "4 Mn at 2.78 Å and 8 Pt at 2.78 Å [cuboctahedron]", "Mn": "4 Ta at 2.78 Å and 8 Pt at 2.78 Å [cuboctahedron]", "Pt": "4 Pt at 2.78 Å, 4 Ta at 2.78 Å and 4 Mn at 2.78 Å [cuboctahedron]"}, "shortest_distances_of_other_pairs_Å": {"Ta–Ta": 3.94, "Mn–Mn": 3.94}, "lowest_mixture_of_other_formulas": [{"formula": "MnPt", "space_group": "P4/mmm", "share_of_atoms": 0.5, "formation_energy_eV_per_atom": -0.76, "structure_is_from": "the Materials Project"}, {"formula": "TaPt", "space_group": "P4/mmm", "share_of_atoms": 0.5, "formation_energy_eV_per_atom": -0.69, "structure_is_by_analogy": true}], "energy_above_that_mixture_meV_per_atom": 37}, "notes_on_the_results": {"notes": ["The relaxed crystal is itself among the listed phases, one from Alexandria."]}, "run_times": {"relaxation_and_ground_state": ["The learned potential PET-OMat, first guess at the structure, which DFT may not use (4 atoms): 9 s on 4 vCPUs (AMD EPYC).", "r²SCAN single point, 2 runs (4 atoms, spin-polarised): 9 s (128 k-points) and 13 s (600 k-points, light settings) on 4 vCPUs.", "r²SCAN relaxation, 2 runs (4 atoms, spin-polarised, 5 steps): 24 s (600 k-points) and 43 s (3,456 k-points) on 4 vCPUs (Intel Xeon).", "r²SCAN relaxation, 2 runs (8 atoms, spin-polarised): 11 s (294 k-points, 4 steps) and 15 s (300 k-points, 5 steps) on 16 vCPUs (AMD EPYC).", "r²SCAN single point, 5 runs (spin-polarised): from 8 s (4 atoms, 600 k-points, light settings) to 34 s (8 atoms, 810 k-points) on 4 vCPUs (AMD EPYC), summing to 93 s.", "r²SCAN single point with band energies (8 atoms, 810 k-points, bands at 186 k-points, spin-polarised): 14 s on 16 vCPUs (AMD EPYC).", "r²SCAN single point with density of states (8 atoms, 144 k-points, 1,152-point k-mesh for the density of states, spin-polarised): 14 s on 16 vCPUs (AMD EPYC).", "r²SCAN+SOC single point with density of states (8 atoms, 144 k-points, 1,152-point k-mesh for the density of states): 21 s on 16 vCPUs (AMD EPYC).", "Together these used 33 vCPU-minutes."]}}